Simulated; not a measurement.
{"property": "hyperfine couplings of a paramagnetic defect, as ESR and ENDOR would see them", "host": "quartz-type GeO₂", "formula": "GeO2", "defect": "Hf on a site of Ge next to P on a site of Ge", "symbol": "Hf_Ge–P_Ge", "charge": 0, "spin_S": "1/2", "method": "Every coupling is calculated by DFT, and not measured, in the plane-wave PAW program VASP 6.6.1 (a patched build), with the tensors as in Szász, Hornos, Marsman and Gali (Phys. Rev. B 88, 075202). Each is under its method's name: the screened hybrid HSE06; DD-PBE0, an unscreened hybrid with a share of 1/ε∞ = 0.339 of exact exchange (with ε∞ from r²SCAN in our DFT code); the meta-GGA r²SCAN; or the GGA PBEsol. With less exact exchange a trapped carrier tends to spread further. The cell has 126 sites, on r²SCAN's lattice from our DFT code, with the Γ point alone, a cutoff of 400 eV and the PAW files Ge_d_GW, Hf_sv, O and P_GW. The starting structure and the spin came from an earlier search over sites, shapes and spins, in r²SCAN and HSE06 in our DFT code. HSE06 relaxed it at that spin, aiming at forces under 0.05 eV/Å. Each method was then made self-consistent at that one structure and spin, from HSE06's orbitals. The contact term includes VASP's perturbative term for the core's polarisation at O, which VASP finds with a GGA's potential in every method. It leaves out the frozen core's polarisation at Ge, Hf and P. No quadrupole coupling is given for Hf, as the field gradient there depends too much on the PAW file or on spin–orbit coupling. The calculation is scalar-relativistic, with no spin–orbit coupling, and so has no g shift and no orbital term. It has no vibrations either. Nuclear spins, moments and abundances are from EasySpin's table, after Stone (IAEA INDC(NDS)-0658 and 0650).", "lab_check": "For nuclei other than transition-metal guests' own, the method passed its check against 73 measured couplings of 45 centres: HSE06's median error in a coupling's size was 7%, with 65 within 30%. DD-PBE0's was 7%, r²SCAN's 10% and PBEsol's 19%. HSE06's median error in 16 measured quadrupole couplings' sizes was 8%, and 58 of 71 centres had the point group of their source's model. Signs weren't checked, and many of the measured values were read from abstracts or from others' tables. Another 8 measured centres have no finished calculation.", "known_error": "In tests in HSE06 on a few centres, the largest coupling of the atom with the most spin changed by up to 7% in a cell twice as large (5 centres, in SiC, AlN, Si₃N₄ and HfO₂), by up to 3% with a higher cutoff and finer grids (9 centres), and by under 1% when relaxed further (10). In the first two of those tests, weaker couplings changed by up to 11% and 6%. All of those were at the Γ point. For five more centres in smaller cells of InGaZnO₄, In₂O₃ and ZnO, three of them at a mean-value point, the higher cutoff and finer grids changed none by over 4%. In narrower gaps the spin reaches further, and the errors are larger: for Se⁺ in Si, in PBEsol, 512 sites on a mesh changed the nearest Si's coupling by about 20%, and a weaker one by over a factor of two. Each PAW file was tested on a few small radicals or free ions, against all-electron X2C in PySCF in the same functional, with the coupling's operator by our own code. Each isotope below has VASP's error in a for the worst test with s-like spin, and for the worst with pure p or d spin, whose a comes from polarisation alone, where there was such a test. Those errors are percentages of the all-electron HSE06 value, and a positive one lies on the side away from zero. With p or d spin, much of r²SCAN's and PBEsol's difference from HSE06 in a is this error in the core's treatment, so b and the atoms' spins compare the functionals more fairly. The field gradients weren't tested in that way. Quadrupole couplings of B, Zn, Ga, Ge and In may be somewhat off. Searching 61 defects again, with three times the random moves, found a lower state at 7 of their 183 stable charges (4%).", "definitions": "Couplings are for H = S·A·I, with the state's whole spin S, and include the sign of the isotope's magnetic moment. The isotropic part a is the contact term. The axial part b is half of the dipolar principal value of largest size, so an axial tensor has a + 2b along its axis and a − b across it. At g = 2, 28.0 MHz splits a line by 1 mT. Vzz is the electric field gradient's principal value of largest size, and η is |Vxx − Vyy|/|Vzz|. In the methods other than HSE06, b and Vzz are from the principal values whose axes lie nearest to HSE06's. An atom's spin is the net spin, in electrons, of all the space that is nearer to it than to any other atom, so a vacancy's is shared among its neighbours. The parts by angular momentum are those within its PAW sphere, which misses much of a diffuse orbital and can take in some of a neighbour's. Places are in Å from the defect's middle. They and the axes are in the Cartesian frame of the primitive cell below. A small v is a vacancy.", "notes": ["In the search this charge was never the lowest, at any Fermi level in the gap, so it would be seen only out of equilibrium, as after light or irradiation."], "structure_in_HSE06": {"in_words": "One P lies 0.44 Å from a 4-fold site of Ge, with 4 O at 1.53 to 1.56 Å. One Hf lies 0.36 Å from a 4-fold site of Ge, with 5 O at 1.92 to 2.23 Å. Those two atoms are 2.79 Å apart. Of the host's other atoms, these have drawn apart: Ge–O from 1.74 to 2.63 Å.", "atoms_as_element_x_y_z_spin": ["P -0.93 0.30 1.00 0.00", "Hf 0.93 -0.30 -1.00 0.00", "O 0.53 0.72 0.83 0.01", "O -1.20 -0.38 -0.35 0.10", "O -1.86 1.50 1.28 0.00", "O -1.18 -0.69 2.18 0.00", "O 1.00 0.94 -2.47 0.00", "O 2.78 -0.47 -0.45 0.00", "O 0.63 -2.01 -1.86 0.00", "Ge -3.69 -0.28 -1.16 0.52"]}, "spin_on_all_atoms_by_element": {"HSE06": {"Ge": 0.56, "Hf": 0.01, "O": 0.44, "P": 0.0}, "DD-PBE0": {"Ge": 0.57, "Hf": 0.0, "O": 0.43, "P": 0.0}, "r²SCAN": {"Ge": 0.54, "Hf": 0.01, "O": 0.45, "P": 0.0}, "PBEsol": {"Ge": 0.5, "Hf": 0.01, "O": 0.49, "P": 0.0}}, "isotopes": {"¹⁷⁷Hf": {"I": "7/2", "γ/2π_MHz/T": 1.728, "Q_barn": 3.37, "natural_abundance_percent": 18.6, "tests_on_radicals": {"with pure d spin": "none", "with s-like spin": {"all_electron_a_in_HSE06_MHz": 511, "VASP's_error_percent": {"HSE06": 10, "r²SCAN": 10, "PBEsol": 12}}, "VASP's_error_in_b_in_HSE06_percent": -7}}, "³¹P": {"I": "1/2", "γ/2π_MHz/T": 17.251, "natural_abundance_percent": 100.0, "tests_on_radicals": {"with s-like spin": {"all_electron_a_in_HSE06_MHz": 1159, "VASP's_error_percent": {"HSE06": 2, "r²SCAN": -4, "PBEsol": 3}}, "with pure p spin": {"all_electron_a_in_HSE06_MHz": 131, "VASP's_error_percent": {"HSE06": 14, "r²SCAN": -21, "PBEsol": 31}}, "VASP's_error_in_b_in_HSE06_percent": -1}}, "⁷³Ge": {"I": "9/2", "γ/2π_MHz/T": -1.49, "Q_barn": -0.19, "natural_abundance_percent": 7.73, "tests_on_radicals": {"with s-like spin": {"all_electron_a_in_HSE06_MHz": -209, "VASP's_error_percent": {"HSE06": -3, "r²SCAN": -4, "PBEsol": 0}}, "with pure p spin": {"all_electron_a_in_HSE06_MHz": -60.2, "VASP's_error_percent": {"HSE06": -12, "r²SCAN": -18, "PBEsol": 1}}, "VASP's_error_in_b_in_HSE06_percent": -1}}, "¹⁷O": {"I": "5/2", "γ/2π_MHz/T": -5.774, "Q_barn": -0.0256, "natural_abundance_percent": 0.038, "tests_on_radicals": {"with s-like spin": {"all_electron_a_in_HSE06_MHz": -275, "VASP's_error_percent": {"HSE06": 3, "r²SCAN": 15, "PBEsol": 6}}, "with pure p spin": {"all_electron_a_in_HSE06_MHz": -58.8, "VASP's_error_percent": {"HSE06": 5, "r²SCAN": 69, "PBEsol": 19}}, "VASP's_error_in_b_in_HSE06_percent": 2}}}, "about_the_shells": "No symmetry was imposed on the runs. The approximate point group has those of the crystal's operations that keep the nearby atoms within 0.07 Å (0.2 Å in a flexible network, if its bonds match), and the main spins and their couplings within 15%, in HSE06 or on a mesh if one was run. Spins and tensors are averaged over it, since the supercell and its k-point often have less symmetry than the defect. Where they split like nuclei by more than that, the group found is too low. A shell is the nuclei of one element that lie about as far from the defect's middle and whose principal values match within about 5% of the largest, by symmetry or by chance. Its values are their mean, and its place, neighbours and axis are those of one of them. Only the defect's own atoms, those with the most spin and the most strongly coupled are given, and none that lies nearly as close to the defect's image in the next cell. The values are for one frozen structure, whose spin can be gathered on fewer atoms than ESR finds. A real centre that hops or tunnels between like distortions shows their average, and one on another of the host's sites may differ.", "approximate_point_group": "C1", "shells": [{"nucleus": "¹⁷⁷Hf", "count": 1, "role": "the defect's own", "place_Å": "0.93 -0.30 -1.00", "from_the_nearest_atom_with_the_most_spin_Å": 4.63, "neighbours": "5 O at 1.92 to 2.23 Å", "spin_on_each_atom": {"HSE06": 0.005, "DD-PBE0": 0.004, "r²SCAN": 0.005, "PBEsol": 0.006}, "spin_in_its_sphere_in_HSE06": {"d": 0.004}, "isotropic_a_MHz": {"HSE06": 6.74, "DD-PBE0": 6.07, "r²SCAN": 7.64, "PBEsol": 10.4}, "axial_b_MHz": {"HSE06": 0.6, "DD-PBE0": 0.59, "r²SCAN": 0.59, "PBEsol": 0.67}, "principal_values_in_HSE06_MHz": [7.94, 6.24, 6.03], "axis_of_b_in_HSE06": "0.90 0.35 -0.26"}, {"nucleus": "³¹P", "count": 1, "role": "the defect's own", "place_Å": "-0.93 0.30 1.00", "from_the_nearest_atom_with_the_most_spin_Å": 3.55, "neighbours": "4 O at 1.53 to 1.56 Å", "spin_on_each_atom": {"HSE06": 0.002, "DD-PBE0": 0.002, "r²SCAN": 0.002, "PBEsol": 0.003}, "spin_in_its_sphere_in_HSE06": {"d": 0.002}, "isotropic_a_MHz": {"HSE06": -5.37, "DD-PBE0": -6.74, "r²SCAN": -4.84, "PBEsol": -0.63}, "axial_b_MHz": {"HSE06": 1.4, "DD-PBE0": 1.37, "r²SCAN": 1.54, "PBEsol": 1.38}, "principal_values_in_HSE06_MHz": [-7.56, -5.98, -2.57], "axis_of_b_in_HSE06": "-0.19 0.68 0.71"}, {"nucleus": "⁷³Ge", "count": 1, "role": "the one with the most spin in HSE06", "place_Å": "-3.69 -0.28 -1.16", "neighbours": "3 O at 1.77 to 1.79 Å", "spin_on_each_atom": {"HSE06": 0.525, "DD-PBE0": 0.539, "r²SCAN": 0.507, "PBEsol": 0.453}, "spin_in_its_sphere_in_HSE06": {"s": 0.233, "p": 0.168, "d": 0.003}, "isotropic_a_MHz": {"HSE06": -833, "DD-PBE0": -856, "r²SCAN": -807, "PBEsol": -736}, "axial_b_MHz": {"HSE06": -19.7, "DD-PBE0": -20.7, "r²SCAN": -18.8, "PBEsol": -16.0}, "principal_values_in_HSE06_MHz": [-873, -814, -813], "axis_of_b_in_HSE06": "0.95 -0.14 0.30", "quadrupole_coupling_eQVzz/h_MHz": {"HSE06": 6.85, "DD-PBE0": 8.89, "r²SCAN": 6.71, "PBEsol": 1.66}, "η_in_HSE06": 0.86}, {"nucleus": "¹⁷O", "count": 1, "place_Å": "-4.61 0.45 0.19", "from_the_nearest_atom_with_the_most_spin_Å": 1.79, "neighbours": "2 Ge at 1.73 to 1.79 Å", "spin_on_each_atom": {"HSE06": 0.08, "DD-PBE0": 0.079, "r²SCAN": 0.079, "PBEsol": 0.081}, "spin_in_its_sphere_in_HSE06": {"s": 0.014, "p": 0.052}, "isotropic_a_MHz": {"HSE06": -128, "DD-PBE0": -128, "r²SCAN": -130, "PBEsol": -128}, "core's_part_of_a_in_HSE06_MHz": 6.57, "axial_b_MHz": {"HSE06": -11.4, "DD-PBE0": -11.4, "r²SCAN": -11.3, "PBEsol": -10.8}, "principal_values_in_HSE06_MHz": [-151, -117, -116], "axis_of_b_in_HSE06": "0.64 -0.61 -0.47", "quadrupole_coupling_eQVzz/h_MHz": {"HSE06": -7.87, "DD-PBE0": -7.87, "r²SCAN": -7.68, "PBEsol": -7.74}, "η_in_HSE06": 0.46}, {"nucleus": "¹⁷O", "count": 1, "place_Å": "-1.20 -0.38 -0.35", "from_the_nearest_atom_with_the_most_spin_Å": 2.63, "neighbours": "1 P at 1.53 Å and 1 Hf at 2.23 Å", "spin_on_each_atom": {"HSE06": 0.098, "DD-PBE0": 0.098, "r²SCAN": 0.098, "PBEsol": 0.098}, "spin_in_its_sphere_in_HSE06": {"s": 0.013, "p": 0.05}, "isotropic_a_MHz": {"HSE06": -120, "DD-PBE0": -122, "r²SCAN": -127, "PBEsol": -110}, "core's_part_of_a_in_HSE06_MHz": 6.49, "axial_b_MHz": {"HSE06": -10.3, "DD-PBE0": -10.2, "r²SCAN": -11.0, "PBEsol": -10.6}, "principal_values_in_HSE06_MHz": [-140, -109, -109], "axis_of_b_in_HSE06": "0.95 0.03 0.30", "quadrupole_coupling_eQVzz/h_MHz": {"HSE06": -4.5, "DD-PBE0": -4.6, "r²SCAN": -4.35, "PBEsol": -4.02}, "η_in_HSE06": 0.65}, {"nucleus": "¹⁷O", "count": 1, "place_Å": "-4.48 -1.79 -1.65", "from_the_nearest_atom_with_the_most_spin_Å": 1.77, "neighbours": "2 Ge at 1.73 to 1.77 Å", "spin_on_each_atom": {"HSE06": 0.081, "DD-PBE0": 0.08, "r²SCAN": 0.08, "PBEsol": 0.083}, "spin_in_its_sphere_in_HSE06": {"s": 0.012, "p": 0.057}, "isotropic_a_MHz": {"HSE06": -106, "DD-PBE0": -107, "r²SCAN": -107, "PBEsol": -101}, "core's_part_of_a_in_HSE06_MHz": 7.97, "axial_b_MHz": {"HSE06": -12.5, "DD-PBE0": -12.5, "r²SCAN": -12.6, "PBEsol": -11.9}, "principal_values_in_HSE06_MHz": [-131, -93.3, -93.0], "axis_of_b_in_HSE06": "0.80 0.59 0.07", "quadrupole_coupling_eQVzz/h_MHz": {"HSE06": -7.52, "DD-PBE0": -7.54, "r²SCAN": -7.32, "PBEsol": -7.35}, "η_in_HSE06": 0.46}, {"nucleus": "¹⁷O", "count": 1, "place_Å": "-3.95 0.80 -2.57", "from_the_nearest_atom_with_the_most_spin_Å": 1.79, "neighbours": "2 Ge at 1.73 to 1.79 Å", "spin_on_each_atom": {"HSE06": 0.115, "DD-PBE0": 0.114, "r²SCAN": 0.116, "PBEsol": 0.118}, "spin_in_its_sphere_in_HSE06": {"s": 0.006, "p": 0.097}, "isotropic_a_MHz": {"HSE06": -48.0, "DD-PBE0": -49.9, "r²SCAN": -51.4, "PBEsol": -43.9}, "core's_part_of_a_in_HSE06_MHz": 16.4, "axial_b_MHz": {"HSE06": -20.2, "DD-PBE0": -20.3, "r²SCAN": -20.4, "PBEsol": -19.3}, "principal_values_in_HSE06_MHz": [-88.5, -28.4, -27.2], "axis_of_b_in_HSE06": "0.63 -0.39 0.67", "quadrupole_coupling_eQVzz/h_MHz": {"HSE06": -6.66, "DD-PBE0": -6.7, "r²SCAN": -6.39, "PBEsol": -6.39}, "η_in_HSE06": 0.86}, {"nucleus": "⁷³Ge", "count": 1, "place_Å": "-6.24 0.21 0.71", "from_the_nearest_atom_with_the_most_spin_Å": 3.2, "neighbours": "4 O at 1.73 to 1.75 Å", "spin_on_each_atom": {"HSE06": 0.015, "DD-PBE0": 0.014, "r²SCAN": 0.017, "PBEsol": 0.018}, "spin_in_its_sphere_in_HSE06": {"s": 0.009, "p": 0.008, "d": 0.001}, "isotropic_a_MHz": {"HSE06": -32.2, "DD-PBE0": -29.4, "r²SCAN": -37.2, "PBEsol": -42.1}, "axial_b_MHz": {"HSE06": -1.13, "DD-PBE0": -1.14, "r²SCAN": -1.11, "PBEsol": -1.04}, "principal_values_in_HSE06_MHz": [-34.5, -31.1, -31.1], "axis_of_b_in_HSE06": "0.89 0.39 -0.25", "quadrupole_coupling_eQVzz/h_MHz": {"HSE06": 12.1, "DD-PBE0": 12.6, "r²SCAN": 11.1, "PBEsol": 10.1}, "η_in_HSE06": 0.66}], "agreement_between_methods": {"about": "Each is against HSE06. The overlap is 1 − Σ|s − s′|/Σ(|s| + |s′|) over all atoms, and is 1 where their spins are the same. The counts and the mean are over the shells above that have a principal value of 5 MHz or more in HSE06, and the mean is of the changes' sizes, in the principal value whose axis lies nearest to that of HSE06's largest.", "DD-PBE0": {"overlap_of_the_atoms'_spins": 0.99, "shells_with_the_same_sign_of_a": "8 of 8", "same_strongest_shell": true, "mean_change_in_the_largest_principal_value_percent": 5}, "r²SCAN": {"overlap_of_the_atoms'_spins": 0.98, "shells_with_the_same_sign_of_a": "8 of 8", "same_strongest_shell": true, "mean_change_in_the_largest_principal_value_percent": 6}, "PBEsol": {"overlap_of_the_atoms'_spins": 0.93, "shells_with_the_same_sign_of_a": "8 of 8", "same_strongest_shell": true, "mean_change_in_the_largest_principal_value_percent": 21}}, "host_crystal": {"space_group": "P3_121", "primitive_cell_Å": ["4.9873 0.0000 0.0000", "-2.4936 4.3191 0.0000", "0.0000 0.0000 5.6746"], "supercell_matrix": [[0, 1, -2], [2, -1, 0], [-3, -2, 0]], "nearest_image_Å": 12.4}, "run_times": ["a rough start in PBEsol or PBEsol+U, an HSE06 relaxation, and the couplings in HSE06 and then in the three other methods, in VASP (126 atoms): 7,380 s on 16 vCPUs (AMD EPYC)."]}